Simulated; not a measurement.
{"material": "amorphous Ge₂Sc₂O₇ on 4H-SiC", "family": "amorphous insulators on GaN and silicon carbide", "design": {"channel": "4H-SiC", "host": "Ge", "guest": "Sc", "share": 0.5, "nitrogen": 0}, "what": "one cell of amorphous Ge₂Sc₂O₇", "formula": "Sc20Ge20O70", "method": "Quenched from the melt with the learned potential PET-MAD, which also gave the vibrations, and relaxed with its cell in r²SCAN (our DFT code). The gap with vibrations is from one snapshot, so its difference from the gap at rest is noisy. A gap is at Γ. It passes over one filled level for every 20 anions, and up to as many empty ones that are spread over fewer than ten atoms. The optical permittivity is from r²SCAN in VASP.", "check_against_measurements": {"summary": "Barriers for holes were compared with 18 photoemission values from three groups, mostly of simple oxides on GaN. A change of insulator within one group's values was 0.63 eV off, against 1.03 eV for predicting no change, but among the metal oxides alone it was hardly better than predicting no change. Barriers for electrons failed the same check (1.6 eV off, no better than no change), and oxynitrides, the interface's own dipole and the other properties are unchecked.", "properties": {"barrier for holes": {"bar": "missed, with an error in a change of 0.63 eV, where 0.5 was allowed and predicting no change gives 1.03", "least_change_taken_as_resolved": "0.65 eV"}}, "failed": {"barrier for electrons": "an error in a change of 1.63 eV, against a bar of 0.50 and 1.60 for predicting no change"}}, "known_limit": "Against 12 measured cases on GaN and SiC, ten of this method's conduction edges were within about 0.8 eV, as often high as low. MgO's was about 3 eV too low, and that of an oxide of Al and Ti 1.5 eV too high. So a change in the barrier for electrons between insulators was no better than predicting none.", "caveats": ["By our own rule, a cell is partly crystallised if its cations' strongest Bragg peak is over half a perfect crystal's. Glassy ones have 0.15 to 0.4 of it, and some lie between.", "The hybrid's gaps of these glasses can miss those of real films by about 2 eV either way. Silica's is 9.9 eV against a measured 8.9 (Afanas'ev and Stesmans, 2000), and MgO's barriers on GaN are 2.3 eV for holes and 0.1 for electrons, against a measured 1.2 and 2.8 (Supardan and colleagues, 2019)."], "quench_ps": 14.7, "partly_crystallised": false, "density_g_cm3": 3.882, "optical_permittivity_zz": 3.358, "gap_ev": {"r2scan": 4.081, "hse06": 5.224, "dielectric_dependent_pbe0": 6.459, "dielectric_dependent_pbe0_with_vibrations": 6.16}, "cations": {"Ge": {"anions_around": 4.5, "median_bond_angstrom": 1.782}, "Sc": {"anions_around": 5.85, "median_bond_angstrom": 2.121}}, "largest_force_left_ev_angstrom": 0.04, "structure_from_learned_potential": {"lattice_angstrom": [[11.482, 0.0, 0.0], [0.0, 11.482, 0.0], [0.0, 0.0, 11.482]], "sites_fractional": [["Sc", 0.2811, 0.8919, 0.9283], ["O", 0.8764, 0.6098, 0.0181], ["O", 0.5962, 0.8719, 0.6717], ["Sc", 0.7118, 0.5617, 0.0577], ["Ge", 0.2714, 0.0972, 0.7144], ["Sc", 0.4587, 0.6533, 0.0649], ["O", 0.1927, 0.4804, 0.5649], ["Ge", 0.1111, 0.5887, 0.4953], ["Ge", 0.7324, 0.9137, 0.6219], ["O", 0.9972, 0.0913, 0.328], ["Ge", 0.4921, 0.3681, 0.146], ["O", 0.2771, 0.2484, 0.7044], ["O", 0.5122, 0.8968, 0.3726], ["Ge", 0.1695, 0.7999, 0.334], ["Ge", 0.7156, 0.4062, 0.5603], ["Ge", 0.9897, 0.5336, 0.9491], ["O", 0.7013, 0.4696, 0.4275], ["O", 0.671, 0.0307, 0.5294], ["Ge", 0.5826, 0.7985, 0.8319], ["O", 0.2519, 0.0601, 0.861], ["O", 0.8804, 0.8439, 0.0638], ["O", 0.9433, 0.4717, 0.8226], ["O", 0.4453, 0.4023, 0.7119], ["Sc", 0.9927, 0.219, 0.0118], ["O", 0.8135, 0.5235, 0.2217], ["O", 0.4692, 0.3271, 0.2912], ["Ge", 0.2744, 0.5674, 0.9161], ["O", 0.2493, 0.1816, 0.3495], ["O", 0.0518, 0.4891, 0.396], ["O", 0.6424, 0.2686, 0.5491], ["O", 0.1168, 0.8454, 0.0253], ["O", 0.8634, 0.245, 0.904], ["O", 0.6997, 0.0548, 0.0309], ["O", 0.925, 0.2655, 0.1606], ["Sc", 0.4539, 0.2565, 0.6217], ["Sc", 0.3636, 0.749, 0.7169], ["O", 0.1115, 0.629, 0.939], ["O", 0.2565, 0.5402, 0.085], ["O", 0.9751, 0.8669, 0.8161], ["O", 0.2807, 0.5966, 0.762], ["Ge", 0.8891, 0.1864, 0.2851], ["O", 0.5058, 0.0727, 0.1963], ["O", 0.2236, 0.4199, 0.8984], ["O", 0.8671, 0.3841, 0.6019], ["Sc", 0.6217, 0.0495, 0.3363], ["Sc", 0.55, 0.5112, 0.8049], ["O", 0.1611, 0.3803, 0.2319], ["O", 0.7083, 0.2079, 0.7547], ["Sc", 0.3158, 0.1477, 0.0034], ["O", 0.4873, 0.7998, 0.1706], ["Ge", 0.2054, 0.3849, 0.0759], ["O", 0.6833, 0.4694, 0.6906], ["O", 0.871, 0.1584, 0.5413], ["Ge", 0.166, 0.6932, 0.0855], ["O", 0.6052, 0.7088, 0.9757], ["O", 0.2192, 0.8342, 0.7747], ["Sc", 0.2685, 0.4216, 0.7184], ["O", 0.7136, 0.7131, 0.1687], ["O", 0.3642, 0.8322, 0.5744], ["O", 0.2335, 0.9376, 0.3558], ["O", 0.2451, 0.7684, 0.204], ["O", 0.1651, 0.2374, 0.0319], ["O", 0.0365, 0.4209, 0.0473], ["Ge", 0.6003, 0.7977, 0.28], ["O", 0.696, 0.9138, 0.2442], ["O", 0.8603, 0.6819, 0.3701], ["O", 0.6122, 0.6725, 0.3677], ["O", 0.0153, 0.8078, 0.3193], ["O", 0.3003, 0.719, 0.9917], ["Ge", 0.9443, 0.2878, 0.5111], ["Sc", 0.706, 0.8628, 0.0579], ["Sc", 0.9899, 0.4382, 0.2312], ["Sc", 0.3747, 0.9327, 0.2252], ["O", 0.3593, 0.3237, 0.0802], ["O", 0.4799, 0.1176, 0.4373], ["Ge", 0.9391, 0.7891, 0.465], ["Sc", 0.1916, 0.3569, 0.4115], ["O", 0.6983, 0.8869, 0.8798], ["Ge", 0.9852, 0.8968, 0.9635], ["O", 0.5436, 0.5127, 0.141], ["Ge", 0.3939, 0.2232, 0.3728], ["O", 0.803, 0.811, 0.5402], ["O", 0.537, 0.6749, 0.7492], ["O", 0.7463, 0.1513, 0.2957], ["Ge", 0.5749, 0.1337, 0.0686], ["Sc", 0.0835, 0.8776, 0.6844], ["O", 0.2089, 0.6871, 0.4287], ["Ge", 0.7371, 0.1502, 0.6156], ["O", 0.439, 0.8532, 0.8533], ["O", 0.0528, 0.6286, 0.1722], ["O", 0.0898, 0.2497, 0.5083], ["O", 0.6081, 0.2817, 0.0973], ["O", 0.8048, 0.0183, 0.7049], ["O", 0.4302, 0.5422, 0.9324], ["O", 0.9069, 0.3219, 0.3663], ["Sc", 0.121, 0.0609, 0.4404], ["O", 0.0137, 0.6871, 0.5632], ["O", 0.3592, 0.322, 0.4895], ["O", 0.3115, 0.991, 0.079], ["Sc", 0.7884, 0.0872, 0.8762], ["Sc", 0.4738, 0.9482, 0.5469], ["Ge", 0.7391, 0.5892, 0.3428], ["O", 0.4789, 0.1374, 0.9535], ["O", 0.9544, 0.048, 0.9668], ["O", 0.6857, 0.4642, 0.9162], ["Sc", 0.7971, 0.3792, 0.8115], ["O", 0.1639, 0.035, 0.6274], ["O", 0.022, 0.9114, 0.5161], ["O", 0.4149, 0.0796, 0.659], ["Sc", 0.9012, 0.7114, 0.1864]]}, "structure_after_r2scan": {"lattice_angstrom": [[11.458, -0.017, -0.067], [-0.017, 11.573, 0.218], [-0.067, 0.218, 11.203]], "sites_fractional": [["Sc", 0.2778, 0.8855, 0.9249], ["O", 0.8789, 0.6216, 0.006], ["O", 0.605, 0.8756, 0.6712], ["Sc", 0.7201, 0.5619, 0.055], ["Ge", 0.2636, 0.0961, 0.7144], ["Sc", 0.4605, 0.6517, 0.0728], ["O", 0.2168, 0.4767, 0.5491], ["Ge", 0.1218, 0.5836, 0.4897], ["Ge", 0.7437, 0.91, 0.6182], ["O", 0.004, 0.1003, 0.3234], ["Ge", 0.474, 0.3699, 0.1714], ["O", 0.2884, 0.2326, 0.7756], ["O", 0.4997, 0.9057, 0.3702], ["Ge", 0.1755, 0.8012, 0.3299], ["Ge", 0.7117, 0.4064, 0.5411], ["Ge", 0.9916, 0.5451, 0.9394], ["O", 0.6913, 0.4762, 0.4066], ["O", 0.6844, 0.0223, 0.5142], ["Ge", 0.5814, 0.8025, 0.8293], ["O", 0.217, 0.0398, 0.8541], ["O", 0.872, 0.8483, 0.0708], ["O", 0.9476, 0.4892, 0.8075], ["O", 0.4572, 0.3879, 0.7626], ["Sc", 0.9807, 0.2215, 0.9939], ["O", 0.8221, 0.525, 0.2162], ["O", 0.4305, 0.3469, 0.3236], ["Ge", 0.2811, 0.5622, 0.912], ["O", 0.2589, 0.1894, 0.3934], ["O", 0.0576, 0.4896, 0.3884], ["O", 0.6635, 0.2646, 0.5206], ["O", 0.1126, 0.8409, 0.0278], ["O", 0.8545, 0.2428, 0.8677], ["O", 0.6869, 0.0696, 0.0246], ["O", 0.9164, 0.268, 0.1451], ["Sc", 0.4845, 0.2236, 0.7387], ["Sc", 0.3606, 0.7452, 0.7098], ["O", 0.1192, 0.6307, 0.9297], ["O", 0.2563, 0.5362, 0.0864], ["O", 0.968, 0.8651, 0.8202], ["O", 0.2931, 0.5822, 0.7519], ["Ge", 0.8912, 0.1901, 0.2782], ["O", 0.501, 0.072, 0.1824], ["O", 0.2275, 0.4176, 0.9005], ["O", 0.8639, 0.3956, 0.5923], ["Sc", 0.6199, 0.0534, 0.326], ["Sc", 0.5577, 0.5174, 0.8095], ["O", 0.153, 0.3686, 0.2257], ["O", 0.6604, 0.1707, 0.7375], ["Sc", 0.2976, 0.1573, 0.9703], ["O", 0.4931, 0.8085, 0.1622], ["Ge", 0.2004, 0.3806, 0.0693], ["O", 0.6716, 0.4587, 0.6766], ["O", 0.8814, 0.1656, 0.5563], ["Ge", 0.1713, 0.6856, 0.0825], ["O", 0.6097, 0.7078, 0.9766], ["O", 0.2158, 0.824, 0.7667], ["Sc", 0.2927, 0.4059, 0.7075], ["O", 0.713, 0.6995, 0.1791], ["O", 0.3678, 0.8399, 0.5693], ["O", 0.2326, 0.9419, 0.3415], ["O", 0.251, 0.7643, 0.2001], ["O", 0.1533, 0.2341, 0.0247], ["O", 0.032, 0.4245, 0.036], ["Ge", 0.5855, 0.8059, 0.2938], ["O", 0.6924, 0.9089, 0.2493], ["O", 0.8567, 0.6851, 0.3678], ["O", 0.6078, 0.6813, 0.3804], ["O", 0.0214, 0.8004, 0.3154], ["O", 0.3044, 0.7155, 0.9878], ["Ge", 0.946, 0.2964, 0.5122], ["Sc", 0.6941, 0.8591, 0.0671], ["Sc", 0.9868, 0.4399, 0.2232], ["Sc", 0.3739, 0.9424, 0.213], ["O", 0.3515, 0.3185, 0.0891], ["O", 0.4886, 0.1117, 0.4349], ["Ge", 0.945, 0.7773, 0.4667], ["Sc", 0.1931, 0.3598, 0.403], ["O", 0.6898, 0.8968, 0.8873], ["Ge", 0.9794, 0.8989, 0.9683], ["O", 0.5359, 0.5105, 0.1573], ["Ge", 0.4036, 0.2324, 0.4325], ["O", 0.8153, 0.8001, 0.5543], ["O", 0.5381, 0.6799, 0.7463], ["O", 0.7509, 0.1473, 0.2902], ["Ge", 0.5637, 0.1486, 0.0583], ["Sc", 0.0794, 0.8916, 0.6905], ["O", 0.2177, 0.6906, 0.4315], ["Ge", 0.7356, 0.1453, 0.6005], ["O", 0.4371, 0.854, 0.8469], ["O", 0.0552, 0.6221, 0.168], ["O", 0.0922, 0.2691, 0.52], ["O", 0.5893, 0.2852, 0.1194], ["O", 0.812, 0.0154, 0.7009], ["O", 0.437, 0.5468, 0.938], ["O", 0.9086, 0.3215, 0.36], ["Sc", 0.1301, 0.0617, 0.4335], ["O", 0.0167, 0.6669, 0.5596], ["O", 0.3881, 0.2987, 0.5679], ["O", 0.3152, 0.0003, 0.0593], ["Sc", 0.7771, 0.0788, 0.8685], ["Sc", 0.4778, 0.9561, 0.5508], ["Ge", 0.7312, 0.6031, 0.3252], ["O", 0.4752, 0.1667, 0.9283], ["O", 0.9451, 0.0492, 0.965], ["O", 0.6992, 0.4681, 0.9116], ["Sc", 0.8078, 0.3972, 0.793], ["O", 0.1582, 0.0468, 0.618], ["O", 0.0289, 0.8993, 0.5147], ["O", 0.4081, 0.0702, 0.6726], ["Sc", 0.9093, 0.7102, 0.1857]]}, "run_times": ["r²SCAN and HSE06 on the channel's crystal in our DFT code (8 atoms): 8 s on 16 vCPUs (Intel Xeon).", "melt, quench and vibrations of the glass with PET-MAD, 6 runs (110 atoms): 2,510 to 2,590 s each on 4 vCPUs (AMD EPYC).", "r²SCAN relaxation of the glass in our DFT code, 6 runs (110 atoms): 174 to 908 s each on 16 vCPUs (AMD EPYC, Intel Xeon).", "levels of the glass in our DFT code, once with HSE06 and twice with dielectric-dependent PBE0, 6 runs (110 atoms): 329 to 1,428 s each on 16 vCPUs (AMD EPYC).", "melt and quench of the insulator on the channel with PET-MAD, 10 runs (279 atoms): 670 to 2,472 s each on 16 vCPUs (AMD EPYC, Intel Xeon).", "r²SCAN relaxation of the stack in our DFT code, 10 runs (375 atoms): 186 to 394 s each on 16 vCPUs (AMD EPYC, Intel Xeon)."]}